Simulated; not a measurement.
{"formula": "Y2O2Se", "space_group": "P-3m1", "property": "effective masses", "method": {"name": "r²SCAN without spin–orbit coupling or phonons, as the bare bands' conductivity masses, averaged over each edge's carriers at 300 K", "program": "The DFT code and BoltzTraP2 26.3.1", "known_error": "In our tests against HSE06 with spin–orbit coupling, r²SCAN's mean masses were 8% off for the electrons of 12 semiconductors and 13% off for the holes of nine, which were mostly too light."}, "notes": ["A carrier's mass is the harmonic mean over directions.", "The distance to the next band is the least at one k-point, among the states within 0.1 eV of the edge.", "The remaining notes are on the crystal's structure and ground state.", "The gap in r²SCAN is typically 20 to 30% too narrow, by our tests."], "caution": "The crystal's structure or ground state is in some doubt; see the notes after the results.", "values": {"electron_mass_mₑ": 0.67, "electron_masses_by_direction_mₑ": {"in the ab plane": 0.61, "along c": 0.82}, "electron_density_of_states_mass_mₑ": 1.0, "effective_density_of_conduction_states_at_300_K_per_cm3": 2.7e+19, "conduction_bottom_at": "K", "distance_to_the_next_conduction_band_eV": 2.07, "hole_mass_mₑ": 0.79, "hole_masses_by_direction_mₑ": {"in the ab plane": 0.55, "along c": 5.2}, "hole_density_of_states_mass_mₑ": 2.1, "effective_density_of_valence_states_at_300_K_per_cm3": 7.7e+19, "valence_top_at": "A", "distance_to_the_next_valence_band_eV": 0.0}, "structure": {"cell": {"a": 3.833, "c": 6.804}, "sites": [["Y", "2d", "1/3", "2/3", 0.2912], ["O", "2d", "1/3", "2/3", 0.6254], ["Se", "1a", 0, 0, 0]], "relaxed_in": "r²SCAN", "starting_structure": "a calculated one from the Materials Project"}, "ground_state": {"method": "r²SCAN", "program": "dft", "energy_above_hull_meV_per_atom": 0, "magnetic_order": "none"}, "notes_on_the_results": {"notes": ["Two bands meet at the valence top.", "The remaining notes are on the crystal's structure and ground state.", "Learned potentials relaxed some other structures of this formula and put them higher, and DFT didn't calculate them, so one may still be lower."]}, "run_times": {"this_property": ["r²SCAN single point with band energies, 5 runs (5 atoms, 144 k-points): from 6 s (bands at 320 k-points) to 10 s (bands at 185 k-points) on 4 vCPUs (AMD EPYC), summing to 38 s.", "BoltzTraP2, band interpolation and Boltzmann transport (5 atoms, 3 bands, 478 irreducible k-points): 10 s on 4 vCPUs (AMD EPYC).", "Together these used 3.2 vCPU-minutes."]}}